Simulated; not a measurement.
{"formula": "Cr3RuIr4", "space_group": "Pmma", "property": "Mössbauer parameters", "of": {"nucleus": "193Ir"}, "method": {"name": "r²SCAN", "program": "dft", "known_error": "These runs use the DFT code's usual PAW data, as the ground state did."}, "notes": ["The hyperfine field rests on the calculated magnetic order, leaves out its orbital and dipolar parts, which can be as large, and isn't given as a value. It has hardly been tested at this nucleus, and may be several times off.", "Spin–orbit coupling is left out, which can move the gradients at and beside Ir. In our tests it moved some heavy elements' by next to nothing, and Bi's in Bi₂Se₃ by over half.", "The gradients are those of the magnetic state, whose order, uneven filling of the orbitals or slight distortion can give a site a gradient or an asymmetry that the structure's symmetry forbids.", "The remaining notes are on the crystal's structure and ground state.", "The magnetic orders were compared without spin–orbit coupling, which is strong on Ru, and can change which is lowest.", "r²SCAN can give a metal moments that are too large, or that the real one lacks, and can choose the wrong order.", "r²SCAN's large moments on Cr made several metals' volumes over 5% too large in our tests."], "caution": "Some of these results are doubtful; see the notes after them.", "structure": {"cell": {"a": 8.69, "b": 5.407, "c": 4.644}, "sites": [["Cr", "2a", 0, 0, 0], ["Cr", "2e", 0.25, 0, 0.3403], ["Cr", "2f", 0.25, 0.5, 0.3324], ["Ru", "2b", 0, 0.5, 0], ["Ir", "4h", 0, 0.2503, 0.5], ["Ir", "4k", 0.25, 0.2484, 0.8394]], "relaxed_in": "r²SCAN", "starting_structure": "a calculated one from the Alexandria database"}, "values": {"sites": {"Ir1": {"isomer_shift_mm_per_s": 1.03, "quadrupole_splitting_mm_per_s": 1.18, "Vzz_1e21_V_per_m2": 7.63, "asymmetry": 0.04, "Vzz_axis": "at 51° to its shortest bond (to Cr)", "contact_hyperfine_field_T": null}, "Ir2": {"isomer_shift_mm_per_s": 1.05, "quadrupole_splitting_mm_per_s": -0.61, "Vzz_1e21_V_per_m2": -3.89, "asymmetry": 0.35, "Vzz_axis": "along a", "contact_hyperfine_field_T": null}}, "mean_isomer_shift_mm_per_s": 1.04}, "ground_state": {"method": "r²SCAN", "program": "dft", "energy_above_hull_meV_per_atom": 0, "magnetic_order": "antiferromagnetic"}, "notes_on_the_results": {"notes": ["The parameters are for atoms at rest. Velocities are for the γ ray of 73 keV. The splitting has the sign of eQVzz, for the ground level's tabulated quadrupole moment Q of +751 mb (Stone, IAEA, INDC(NDS)-0833, 2021). A site's number counts its element's sites in the structure's order.", "At Ir1, a coarser mesh of k-points changes the quadrupole splitting by 0.08 mm/s.", "At Ir1 the calculation gives a contact hyperfine field of zero.", "At Ir2, a coarser mesh of k-points changes the quadrupole splitting by 0.05 mm/s.", "At Ir2 the calculation gives a contact hyperfine field of size 13.8 T.", "By Löwdin's projections in the DFT code, Ir1's d orbitals hold 7.91 electrons, and dxy + dx²−y² − (dxz + dyz)/2 − dz² is −0.02, with z along the axis of Vzz; Ir2's d orbitals hold 7.91 electrons, and dxy + dx²−y² − (dxz + dyz)/2 − dz² is +0.05, with z along the axis of Vzz. These counts move charge from anions to cations, so they compare only between sites with like neighbours, and to about 0.03 electron. A positive imbalance makes Vzz more positive, but uneven p orbitals, which aren't counted, often outweigh it.", "The isomer shift is against Ir metal, from the density at the nucleus by a straight line that is fitted to the measured shifts of 7 sites. So few sites make the known error itself unsure, and five of them are complex ions, which we calculated in salts of our own choice."]}, "run_times": {"this_property": ["r²SCAN single point with electric field gradients (32 atoms, 224 k-points, spin-polarised): 6.6 min on 16 vCPUs (Intel Xeon).", "r²SCAN single point with electric field gradients on a coarser k-mesh as a check (32 atoms, 128 k-points, spin-polarised): 2.0 min on 16 vCPUs (Intel Xeon).", "r²SCAN single point (32 atoms, 224 k-points, spin-polarised): 69 s on 16 vCPUs (AMD EPYC).", "Together these used 2.6 vCPU-hours."]}}